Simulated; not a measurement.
{"formula": "Sc5HfZn4", "space_group": "P4/mmm", "property": "optical response and colour of a metal", "method": {"name": "r²SCAN", "program": "dft", "known_error": "In our tests on 21 metals, its reflectance near 633 nm missed the measured one by 4 percentage points in the median, but by 19 to 28 in copper, TiN and AuAl₂, and in an earlier test by 38 in VN."}, "notes": ["The spectrum is that of independent particles, without local fields or spin–orbit coupling. The free electrons' damping isn't calculated, but taken as 0.1 eV. The transitions between bands are smeared by 0.1 eV, and their lifetimes, which would smooth peaks and dips, are left out.", "A reflectance is a flat surface's at normal incidence, and the colour is that of its mirror reflection in daylight. They and ε are means over polarisations. The film is free-standing and has that mean ε, and the sunlight is AM1.5G. The sphere is far smaller than the wavelength, and a value for a range is a mean over photon energy.", "The lowest plasmon is taken as the first energy at which ε₁ rises through zero with an ε₂ under 2, or under 5 if that zero is sharp. The strongest peak of energy loss can lie far higher. Over 8 eV ε₁ often grazes zero, so the plasmon can be many eV wide, and another zero could have counted. Its energy hasn't been tested against measurement."], "structure": {"cell": {"a": 3.283, "c": 18.052}, "sites": [["Sc", "1a", 0, 0, 0], ["Sc", "2g", 0, 0, 0.1875], ["Sc", "2g", 0, 0, 0.3788], ["Hf", "1d", 0.5, 0.5, 0.5], ["Zn", "2h", 0.5, 0.5, 0.0943], ["Zn", "2h", 0.5, 0.5, 0.282]], "relaxed_in": "r²SCAN", "starting_structure": "a calculated one from the Alexandria database"}, "values": {"unscreened_plasma_energy_of_free_electrons_eV": 3.4, "least_unscreened_plasma_energy_over_polarisations_eV": 1.95, "polarisation_of_plasmon_and_onset": "across c", "lowest_plasmon_eV": 13.93, "interband_onset_eV": null, "reflectance_percent": {"450 nm": 47, "550 nm": 47, "633 nm": 48, "650 nm": 49}, "permittivity_at_633_nm": {"ε1": 0.61, "ε2": 15}, "interband_ε2": {"0.5 eV": 62, "0.75 eV": 20, "1 eV": 18, "1.25 eV": 19, "1.5 eV": 17, "2 eV": 14, "3 eV": 11, "5 eV": 6.4}, "colour_CIELAB": {"L*": 74, "a*": 0, "b*": 0, "C*": 0}, "sunlight_absorbed_by_an_opaque_piece_percent": 46, "daylight_through_a_10_nm_film_percent": 30, "width_of_hyperbolic_range_eV": 0.0, "absorption_of_a_small_sphere_in_water_um2_per_um3": {"400 to 700 nm": 18, "700 to 1350 nm": 7.6}, "mean_interband_ε2_from_800_to_2500_nm": 22}, "ground_state": {"method": "r²SCAN", "program": "dft", "energy_above_hull_meV_per_atom": 27, "magnetic_order": "none"}, "notes_on_the_results": {"notes": ["The free electrons' plasma energy is 3.40 eV (3.9 across c and 1.9 along c). The plasmon is given for light polarised across c, where the crystal conducts best. That polarisation's ε₁ first rises through zero at 1.50 eV, but with an ε₂ of 16 that is too damped to count as a plasmon. The lowest zero that is sharp, or has little loss, is the plasmon at 13.93 eV. By axis, the lowest plasmons are: none under 8 eV (a zero at 1.50 eV is too damped) across c and 5.15 eV (a zero at 1.03 eV is too damped) along c.", "Up to 8 eV, the mean ε₂ of the transitions between bands has local peaks of 8.6 at 6.1 eV and 4.2 at 7.5 eV. For light polarised across c, the ε₂ of the transitions between bands is already over 1 at 0.3 eV, the lowest energy that is looked at, so no onset is given. A clear window, in which it stays under 1 just above the plasmon, is looked for only where the plasmon lies under 5 eV.", "At 633 nm, by axis, ε is 1.7 + 15i across c and −1.5 + 14i along c. Depending on the polarisation, it reflects 47% across c and 50% along c, a contrast of 3 points.", "The absorption of a small sphere of it in water has no strong, clear peak between 0.5 and 5 eV, but rises to 77 μm² per μm³ by 5 eV. The sphere's plasmon needs ε₁ near −3.5 and a small ε₂.", "From 2.53 eV to 3.30 eV, ε₁ is negative for one polarisation and positive for another, and that is the widest of several such stretches. But to count as hyperbolic it has to be larger in size than ε₂ in both, and no such range is 0.05 eV wide. Within that stretch it comes nearest at 2.64 eV, where ε is −0.67 + 14i across c and 0.59 + 12i along c."]}, "run_times": {"this_property": ["r²SCAN single point with independent-particle optics (10 atoms, 507 k-points, 154 bands, k·p interpolation between the k-points): 2.1 min on 4 vCPUs (AMD EPYC)."]}}